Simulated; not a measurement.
{"formula": "PdCu3", "space_group": "Pm-3m", "property": "relaxed structure and ground state", "method": {"name": "vdW-DF-cx", "program": "VASP 6.6.1", "in_general": "The crystal is relaxed with density functional theory in VASP, a plane-wave PAW code, using vdW-DF-cx, a nonlocal van der Waals functional, with spin. DFT starts from a learned potential's guess (PET-MAD or PET-OMat) where that lies near the starting structure, and from the starting structure too where the guess goes far. A few collinear magnetic orders are tried wherever a moment survives, and the relaxation keeps the starting symmetry unless such an order lowers it. All this is at 0 K, for perfectly ordered crystals, without zero-point energy, spin–orbit coupling or a Hubbard U. VASP gives the energies, forces and stresses, and our own optimiser moves the atoms and the cell, with the stress corrected for the finite cutoff."}, "structure": {"cell": {"a": 3.669}, "sites": [["Pd", "1a", 0, 0, 0], ["Cu", "3c", 0, 0.5, 0.5]], "relaxed_in": "vdW-DF-cx", "starting_structure": "a measured one from the Crystallography Open Database", "before_relaxation": {"space_group": "Pm-3m", "cell": {"a": 3.69}, "sites": [["Pd", "1a", 0, 0, 0], ["Cu", "3c", 0, 0.5, 0.5]]}}, "values": {"volume_Å3_per_atom": 12.34, "density_g_per_cm3": 9.99, "formation_energy_eV_per_atom": -0.101, "band_gap_eV": 0.0, "magnetic_order": "none"}, "measured": ["Measured at an unlisted temperature: a = 3.690 Å (Wyckoff, The Structure of Crystals, second edition, 1931; COD 5910109). Cells that old were often given in kX units, and so may be 0.2% too short. The relaxed volume is 1.7% smaller."], "notes_on_the_results": {"notes": ["Relaxed PdCu₃: space group Pm-3m, 4 atoms in the primitive cell, 12.34 Å³ per atom, 9.99 g/cm³", "Neighbours: Pd has 12 Cu at 2.59 Å [cuboctahedron]. Cu has 4 Pd at 2.59 Å and 8 Cu at 2.59 Å [cuboctahedron]. The shortest Pd–Pd distance is 3.67 Å.", "Formation energy: −0.101 eV per atom, from fcc Pd (space group Fm-3m) and fcc Cu (space group Fm-3m).", "Magnetism: no moments. No lower state came from starting with parallel spins.", "Band gap (vdW-DF-cx): none, so it is a metal. The density of states at the Fermi level, averaged over about 0.1 eV, is 0.37 per eV per atom."]}, "run_times": {"this_calculation": ["VASP, vdW-DF-cx single point, 3 runs (4 atoms, light settings): from 14 s (500 k-points) to 21 s (500 k-points, spin-polarised) on 16 vCPUs (AMD EPYC), summing to 53 s.", "The learned potential PET-OMat, finite-difference Hessian to precondition DFT's relaxation, 2 runs (4 atoms): 6 s each on 4 vCPUs (AMD EPYC).", "VASP, vdW-DF-cx relaxation, 2 runs (4 atoms, 3 steps): 51 s (500 k-points) and 97 s (2,000 k-points) on 16 vCPUs (AMD EPYC).", "VASP, vdW-DF-cx single point with band energies (4 atoms, 864 k-points, bands at 91 k-points): 28 s on 16 vCPUs (Intel Xeon).", "Together these used 62 vCPU-minutes."]}}